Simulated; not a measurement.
{"formula": "Rb2BaNp2S7", "space_group": "I4/mmm", "property": "effective masses", "method": {"name": "r²SCAN+rVV10 without spin–orbit coupling or phonons, as the bare bands' conductivity masses, averaged over each edge's carriers at 300 K", "program": "The DFT code and BoltzTraP2 26.3.1", "known_error": "We have no test on magnets or on bands as narrow as its electrons', whose masses depend strongly on the functional, and whose real carriers often hop as small polarons."}, "notes": ["A carrier's mass is the harmonic mean over directions.", "The distance to the next band is the least at one k-point, among the states within 0.1 eV of the edge.", "The masses are averaged over magnetic domains.", "The moments are held in their order, which a real crystal may have lost at 300 K. Another order, even of nearly the same energy, can halve or double a heavy mass.", "Values are capped at 50 mₑ. A heavier mass is only rough, and the interpolation's noise can make it far too light.", "In reality an actinide's 5f bands are much changed by spin–orbit coupling and by correlation, which are left out, so the figures for any edge that is made of them are only a rough guide.", "Coordinates of k are in the reciprocal axes of the conventional cell.", "The remaining notes are on the crystal's structure and ground state.", "A partly filled 5f shell has several states in r²SCAN, and a calculation can end in one that is up to 0.1 eV per atom above the lowest, with another gap and another ranking of the magnetic orders.", "The ground state's moments on neptunium are the spins alone, without the orbital moments that spin–orbit coupling brings. The real moments on neptunium, and their order, may be quite different, or they may vanish.", "r²SCAN puts the filled 5f levels of neptunium too high and the empty ones too low, so the real gap may be much wider than r²SCAN's.", "With spin–orbit coupling a gap in r²SCAN+rVV10 is usually too narrow, so it needn't be nearer the real one than the gap without.", "r²SCAN+rVV10 can choose the wrong magnetic order, or give one to a crystal that really has none."], "caution": "Some of these results are doubtful; see the notes after them.", "structure": {"cell": {"a": 5.208, "c": 26.242}, "sites": [["Rb", "4e", 0, 0, 0.1822], ["Ba", "2a", 0, 0, 0], ["Np", "4e", 0, 0, 0.402], ["S", "2b", 0, 0, 0.5], ["S", "4e", 0, 0, 0.3092], ["S", "8g", 0, 0.5, 0.0884]], "relaxed_in": "r²SCAN+rVV10", "starting_structure": "a calculated one from the Alexandria database"}, "values": {"electron_mass_mₑ": 7.0, "electron_masses_by_direction_mₑ": {"in the ab plane": 4.9, "along c": "over 50"}, "electron_density_of_states_mass_mₑ": 4.9, "effective_density_of_conduction_states_at_300_K_per_cm3": 2.7e+20, "conduction_bottom_at": "zone-boundary point k = (0.5, 0.5, 0)", "distance_to_the_next_conduction_band_of_its_spin_eV": 0.11, "hole_mass_mₑ": 1.5, "hole_masses_by_direction_mₑ": {"in the ab plane": 1.0, "along c": "over 50"}, "hole_density_of_states_mass_mₑ": 2.1, "effective_density_of_valence_states_at_300_K_per_cm3": 7.5e+19, "valence_top_at": "Γ", "distance_to_the_next_valence_band_of_its_spin_eV": 0.44}, "ground_state": {"method": "r²SCAN+rVV10", "program": "dft", "energy_above_hull_meV_per_atom": 96, "magnetic_order": "antiferromagnetic", "kind_of_order_is_decided_in_this_method": false}, "notes_on_the_results": {"notes": ["Spin–orbit coupling, which is left out, takes much of r²SCAN+rVV10's gap, so the real masses may be far from these, and even several times lighter.", "Electrons, whose edge lies at the zone-boundary point k = (0.5, 0.5, 0): 4.87 mₑ in the ab plane and 57 along c, with a harmonic mean of 7.01. Their density-of-states mass, with all bands and valleys, is 4.88 mₑ. At the edge's own wavevector, the next band of its spin lies 0.21 eV higher. Among the states within 0.1 eV of the edge, that vertical distance falls to about 0.11 eV.", "Holes, whose edge lies at Γ: 1.03 mₑ in the ab plane and 1200 along c, with a harmonic mean of 1.55. Their density-of-states mass, with all bands and valleys, is 2.07 mₑ. At the edge's own wavevector, the next band of its spin lies 0.48 eV lower. Among the states within 0.1 eV of the edge, that vertical distance falls to about 0.44 eV.", "HSE06 puts the valence top at zone-boundary point k = (0.5, 0.5, 0), so the holes' masses may differ from these.", "The gap of these bands, 0.43 eV, is well under HSE06's, 1.16, so their edges may be other states than the real ones, or have other shapes.", "The remaining notes are on the crystal's structure and ground state.", "The magnetic order is undecided, since the states that were compared may fill their orbitals differently.", "A distortion to a lower symmetry strains the crystal by up to 0.5% and shifts atoms by up to 0.02 Å, which is averaged out in the structure that is given."]}, "run_times": {"this_property": ["r²SCAN+rVV10 single point with band energies, 6 runs (12 atoms, 100 k-points, spin-polarised): from 2.6 min (bands at 43 k-points) to 6.2 min (bands at 320 k-points) on 16 vCPUs, summing to 27 min.", "BoltzTraP2, band interpolation and Boltzmann transport (12 atoms, 16 bands, 390 irreducible k-points): 8 s on 4 vCPUs (AMD EPYC).", "Together these used 7.1 vCPU-hours."]}}